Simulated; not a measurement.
{"formula": "NaCrP2Se6", "space_group": "C2", "property": "Bader charges", "method": {"name": "r²SCAN+rVV10, with Bader's analysis of the density", "program": "our DFT code", "known_error": "In our tests on over 100 crystals, our DFT code's and VASP's mean charges of an element differed by 0.01 e in the median, and by about 0.3 e at most, in perchlorates, where our DFT code's match a calculation with all the electrons."}, "notes": ["A Bader charge is not an oxidation state: in a salt it's usually smaller, and in an alloy it also counts how the atoms share the space.", "Our own script averages the atoms' charges, and gives any maximum of the density on a bond between two like atoms of a non-metal or metalloid to those atoms.", "The remaining notes are on the crystal's structure and ground state.", "Without a U, the gap in r²SCAN+rVV10 of a compound with moments on an open d shell can be several times too narrow.", "r²SCAN+rVV10 can choose the wrong magnetic order, or give one to a crystal that really has none."], "caution": "The crystal's structure or ground state is in some doubt; see the notes after the results.", "values": {"mean_charges_e": {"Na": 0.84, "Cr": 1.23, "P": 0.38, "Se": -0.47}, "mean_basin_volumes_Å3": {"Na": 8.8, "Cr": 11.3, "P": 15.0, "Se": 31.6}}, "structure": {"cell": {"a": 6.388, "b": 11.076, "c": 7.057, "beta": 106.45}, "sites": [["Na", "2a", 0, 0, 0], ["Cr", "2a", 0, 0.6663, 0], ["P", "4c", 0.0509, 0.3336, 0.1622], ["Se", "4c", 0.2085, 0.51, 0.2537], ["Se", "4c", 0.222, 0.6798, 0.7498], ["Se", "4c", 0.248, 0.8099, 0.251]], "relaxed_in": "r²SCAN+rVV10", "starting_structure": "a calculated one, made by putting other elements into a structure from the Materials Project or the Crystallography Open Database and relaxing it with the learned potential PET-OMat"}, "ground_state": {"method": "r²SCAN+rVV10", "program": "our DFT code", "energy_above_hull_meV_per_atom": 0, "magnetic_order": "ferromagnetic", "kind_of_order_is_decided_in_this_method": false}, "notes_on_the_results": {"notes": ["The remaining notes are on the crystal's structure and ground state.", "The magnetic order is undecided, since the lowest states are too close to rank with confidence.", "The gap depends on the order: in r²SCAN+rVV10 and on the same k-points, another state, with opposed spins and no net moment, has a gap that is 0.12 eV wider."]}, "run_times": {"this_property": ["Our DFT code, r²SCAN+rVV10 single point with Bader charges (10 atoms, 192 k-points, spin-polarised): 96 s on 16 vCPUs (Intel Xeon)."]}}